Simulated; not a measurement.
{"material": "amorphous SiO₂/largely crystalline HfO₂ with an oxide layer of Mg, at 3.6×10¹⁴ cations/cm²", "family": "thinner and thicker dipole layers between amorphous silica and largely crystalline hafnia", "design": {"dopant": "Mg", "codopant": null, "share": 50, "cations": 4}, "added_cations_1e14_per_cm2": {"Mg": 3.63}, "method": "Learned potentials made this structure. NEP89 quenched the two films, and PET-MAD relaxed them, and then, with every mass set to 25 u, melted the middle of the stack at 5000 K, held it at 3200 K for 4.5 ps, cooled it to 1400 K in 9 ps and then to 100 K, and relaxed it. r²SCAN at 500 eV (PAW, Γ point, dipole correction) then relaxed it for up to 12 steps, towards 0.12 eV/Å. Atoms tagged 0 stayed where the potentials put them, and those tagged 2 moved as one body. The undoped stacks' and crystalline oxides' values were calculated beforehand in the DFT code, with the same PAW files. A threshold shift is the vacuum step of a blank, which is the same stack with a layer of HfO₂, less this stack's. The blank's layer has as many cations as this one. What HSE06 adds to the blank is taken from a blank with eight. No cell was tested for whether bonds still join the silica to the hafnia.", "check_against_measurements": "At this dose the method failed its check. With La, Al and Y, mean shifts from the blank were 0.165 V off, where predicting no shift gives 0.166, though the three came out in the measured order. From the stack with no layer, which wasn't the check's zero, they were 0.05 V off. The measured values were interpolated or scaled from other doses, and the other elements and quantities are unchecked at this one. Measured with Mg alone, in other stacks: −0.2 V (Ritzenthaler et al., ICICDT 2015) and −0.5 V (Sato et al., VLSI Symposium 2008), both at unknown doses.", "limits": "There is no silicon channel, gate metal or fixed charge, and the layer was put at the interface by hand. The potentials have no explicit long-range electrostatics. PET-MAD's energies favour large dipoles more than r²SCAN's do, so it probably exaggerates differences between layers. The slab's free faces can set its gap. The melt's height is fixed by an assumed volume for each oxide, which the added thickness mostly repeats.", "note": "This is one small glass. Its step scatters from glass to glass by 0.6 to 1.2 V, depending on the layer, so only the mean of many is a prediction. A state's shares are as the DFT code divides it among the atoms, and another division would give other shares.", "zero_of_the_shifts": "The blank only adds HfO₂ to HfO₂, which should shift nothing, yet its vacuum step lies 0.21 ± 0.05 V from that of the stack with no layer, for an unknown cause. So the zero of these shifts is unsure by about that much, and those from the blank were mostly more negative than the measured ones.", "threshold_shift_of_all_cells_V": {"mean": -0.235, "standard_error": 0.078, "cells": 127, "mean_from_the_stack_with_no_layer": -0.021}, "r2SCAN": {"vacuum_step_hafnia_less_silica_eV": -1.968, "slab_gap_eV": 3.743, "highest_filled_state_shares": {"Si": 0.04, "O": 0.95, "Hf": 0.0, "Mg": 0.01}, "lowest_empty_state_shares": {"Si": 0.0, "O": 0.4, "Hf": 0.6, "Mg": 0.0}, "threshold_shift_V": 0.787, "largest_force_left_eV_per_angstrom": 0.087, "dopants": {"Mg": {"effective_coordination_number": 4.06, "oxygen_bond_angstrom": 2.004, "share_of_its_oxygens_on_Si": 0.75, "share_of_its_oxygens_on_Hf": 0.69}}, "Si_O_Si_bridges": 39, "oxygens_on_one_Si": 18, "O_O_bonds": 0}, "structure_from_the_learned_potentials": {"cell_angstrom": [10.5, 10.5, 27.0], "elements": "Si Si O O O Si O Si Si O O Si O O Si O O O O O O Si O O Si Si Si Si O O O Si O O O O Si O Si O O O O O Si O O O Si O O Si O Si O O Si O O O Si O Si O O O O O Si O Si O O O O Hf O Hf O Hf O O Hf O Hf Hf O O Hf O O O Hf O Hf O Hf O O O Hf O Hf O Hf Hf O Hf O O O O O O O O O O O O Hf O O O O Hf Hf O O Hf O O O Hf Hf Hf O Hf O O Hf O O O O O Mg Mg O Mg O Mg", "tags": "01101100010001111011011010111101100111011111110010010011101000001100010021211111222212222112121221111122111221211121212122121212122221222111221111111111", "positions_angstrom": [[5.265, 9.789, 6.114], [7.651, 5.674, 9.17], [9.676, 0.128, 15.882], [4.364, 3.748, 6.518], [8.669, 5.09, 10.292], [5.326, 2.337, 15.655], [2.082, 4.79, 7.169], [4.171, 7.804, 8.127], [0.012, 1.104, 6.84], [4.019, 9.966, 11.701], [4.382, 6.175, 7.846], [0.307, 8.926, 5.849], [2.952, 1.602, 7.324], [10.392, 7.518, 11.975], [9.286, 8.471, 11.277], [9.159, 1.761, 18.005], [7.794, 8.045, 11.849], [5.263, 8.869, 7.491], [9.363, 2.422, 10.101], [1.251, 8.796, 13.973], [6.665, 4.502, 8.639], [3.9, 8.415, 11.252], [1.74, 2.906, 9.081], [0.81, 10.486, 5.952], [1.282, 7.616, 12.808], [8.231, 9.89, 6.086], [0.262, 3.455, 13.053], [6.559, 6.946, 11.623], [10.219, 1.914, 13.131], [1.52, 0.537, 11.843], [0.596, 0.721, 8.339], [6.668, 10.435, 14.583], [0.237, 8.476, 16.924], [3.448, 6.298, 5.478], [4.139, 8.991, 5.188], [9.536, 9.966, 11.809], [3.0, 0.693, 11.336], [5.991, 3.241, 11.044], [2.056, 1.378, 8.657], [4.115, 4.629, 12.57], [9.309, 8.292, 9.676], [9.12, 8.591, 14.471], [6.626, 6.578, 10.068], [9.574, 4.394, 13.808], [9.831, 3.928, 10.144], [3.66, 2.123, 11.771], [1.498, 8.148, 5.058], [10.365, 4.466, 8.645], [9.6, 4.617, 15.426], [6.758, 9.815, 5.427], [2.825, 8.132, 7.269], [5.62, 3.592, 9.455], [8.307, 6.558, 7.938], [2.994, 7.885, 5.661], [3.994, 8.146, 9.668], [2.951, 0.586, 9.696], [4.376, 3.531, 11.445], [8.932, 0.849, 6.477], [5.126, 7.602, 11.916], [9.318, 9.075, 5.16], [3.603, 5.219, 6.738], [0.397, 2.699, 6.73], [4.455, 2.186, 7.125], [5.073, 0.924, 6.288], [4.142, 4.172, 9.93], [0.308, 4.025, 11.516], [5.297, 2.321, 8.524], [10.45, 8.149, 7.267], [1.056, 3.74, 7.839], [2.491, 7.842, 11.766], [9.045, 8.014, 8.097], [8.076, 9.159, 7.519], [1.874, 5.859, 21.882], [2.257, 7.085, 17.367], [8.87, 5.859, 21.879], [9.852, 10.477, 13.881], [7.19, 7.214, 15.841], [2.055, 8.616, 15.859], [1.58, 4.725, 18.308], [5.233, 8.019, 15.739], [8.863, 3.049, 21.938], [1.868, 0.608, 21.888], [0.121, 1.9, 21.516], [0.125, 0.647, 19.933], [10.458, 3.214, 17.974], [8.876, 9.738, 20.419], [8.874, 0.61, 21.89], [0.12, 3.373, 20.13], [3.622, 7.149, 21.515], [7.936, 0.5, 13.815], [3.051, 4.558, 16.075], [5.371, 8.298, 21.942], [7.181, 5.754, 17.558], [5.367, 0.608, 21.875], [3.073, 5.172, 14.149], [7.129, 0.641, 19.932], [1.872, 4.486, 20.411], [7.04, 9.978, 16.191], [1.488, 1.901, 17.741], [8.001, 4.728, 15.799], [7.271, 0.778, 17.851], [5.384, 10.448, 18.294], [8.867, 4.484, 20.413], [7.108, 5.895, 19.932], [0.295, 6.546, 17.864], [3.483, 0.438, 17.677], [10.457, 3.338, 15.986], [5.365, 4.488, 20.415], [1.874, 3.051, 21.939], [8.73, 7.103, 17.866], [1.872, 8.301, 21.94], [6.125, 8.974, 14.108], [1.944, 9.794, 18.383], [5.512, 1.047, 14.645], [7.126, 8.619, 20.13], [5.444, 4.607, 18.273], [5.367, 5.856, 21.893], [8.803, 9.8, 18.244], [3.61, 0.639, 19.927], [8.973, 4.606, 18.307], [5.372, 9.73, 20.411], [5.364, 3.049, 21.939], [3.93, 9.35, 16.405], [3.623, 8.615, 20.122], [3.886, 2.002, 16.397], [3.617, 1.899, 21.508], [3.638, 5.552, 17.713], [3.619, 3.363, 20.114], [5.389, 3.704, 14.826], [7.121, 7.148, 21.516], [0.125, 8.619, 20.12], [0.126, 5.896, 19.927], [7.114, 3.369, 20.12], [0.239, 0.192, 17.601], [0.124, 7.152, 21.51], [1.873, 9.737, 20.413], [3.626, 5.892, 19.931], [8.707, 8.63, 16.439], [6.504, 2.222, 16.773], [6.884, 6.002, 12.909], [7.117, 1.902, 21.511], [8.877, 8.299, 21.942], [10.4, 5.876, 16.042], [5.251, 6.847, 17.379], [1.785, 0.094, 16.052], [3.716, 7.083, 14.924], [6.985, 4.431, 14.026], [2.051, 2.725, 15.816], [1.534, 6.218, 13.554], [7.649, 7.593, 13.851], [1.684, 3.555, 13.901], [10.316, 1.139, 11.118]]}, "structure_after_r2SCAN": {"cell_angstrom": [10.5, 10.5, 27.0], "elements": "Si Si O O O Si O Si Si O O Si O O Si O O O O O O Si O O Si Si Si Si O O O Si O O O O Si O Si O O O O O Si O O O Si O O Si O Si O O Si O O O Si O Si O O O O O Si O Si O O O O Hf O Hf O Hf O O Hf O Hf Hf O O Hf O O O Hf O Hf O Hf O O O Hf O Hf O Hf Hf O Hf O O O O O O O O O O O O Hf O O O O Hf Hf O O Hf O O O Hf Hf Hf O Hf O O Hf O O O O O Mg Mg O Mg O Mg", "tags": "01101100010001111011011010111101100111011111110010010011101000001100010021211111222212222112121221111122111221211121212122121212122221222111221111111111", "positions_angstrom": [[5.265, 9.789, 6.114], [7.602, 5.714, 9.156], [9.466, 0.35, 15.793], [4.364, 3.748, 6.518], [8.63, 5.181, 10.282], [5.132, 2.548, 15.514], [2.082, 4.79, 7.169], [4.171, 7.804, 8.127], [0.012, 1.104, 6.84], [3.902, 10.02, 11.75], [4.382, 6.175, 7.846], [0.307, 8.926, 5.849], [2.952, 1.602, 7.324], [10.217, 7.626, 11.989], [9.153, 8.584, 11.238], [8.96, 2.023, 17.896], [7.634, 8.202, 11.758], [5.263, 8.869, 7.491], [9.251, 2.519, 10.086], [1.078, 8.967, 13.887], [6.665, 4.502, 8.639], [3.774, 8.49, 11.226], [1.73, 2.901, 9.082], [0.81, 10.486, 5.952], [1.131, 7.752, 12.762], [8.231, 9.89, 6.086], [0.148, 3.61, 13.002], [6.442, 7.054, 11.545], [10.121, 2.069, 13.086], [1.42, 0.654, 11.801], [0.596, 0.721, 8.339], [6.502, 10.656, 14.454], [0.041, 8.722, 16.849], [3.448, 6.298, 5.478], [4.139, 8.991, 5.188], [9.416, 10.085, 11.747], [2.922, 0.766, 11.34], [5.9, 3.338, 11.06], [2.056, 1.378, 8.657], [3.921, 4.766, 12.435], [9.28, 8.335, 9.663], [8.934, 8.788, 14.398], [6.545, 6.633, 10.005], [9.439, 4.56, 13.711], [9.769, 4.005, 10.118], [3.579, 2.207, 11.743], [1.498, 8.148, 5.058], [10.365, 4.466, 8.645], [9.42, 4.862, 15.316], [6.758, 9.815, 5.427], [2.825, 8.132, 7.269], [5.592, 3.61, 9.441], [8.307, 6.558, 7.938], [2.994, 7.885, 5.661], [3.925, 8.208, 9.647], [2.941, 0.601, 9.709], [4.263, 3.621, 11.378], [8.932, 0.849, 6.477], [4.993, 7.654, 11.878], [9.318, 9.075, 5.16], [3.603, 5.219, 6.738], [0.397, 2.699, 6.73], [4.455, 2.186, 7.125], [5.073, 0.924, 6.288], [4.089, 4.193, 9.832], [0.259, 4.134, 11.464], [5.297, 2.321, 8.524], [10.45, 8.149, 7.267], [1.056, 3.74, 7.839], [2.332, 7.946, 11.698], [9.045, 8.014, 8.097], [8.076, 9.159, 7.519], [1.674, 6.171, 21.79], [2.059, 7.327, 17.258], [8.669, 6.171, 21.787], [9.698, 10.657, 13.794], [6.994, 7.44, 15.757], [1.854, 8.843, 15.775], [1.386, 4.998, 18.221], [5.043, 8.274, 15.634], [8.662, 3.362, 21.846], [1.668, 0.921, 21.796], [-0.08, 2.213, 21.424], [-0.076, 0.959, 19.84], [10.273, 3.457, 17.904], [8.676, 10.05, 20.327], [8.674, 0.922, 21.798], [-0.081, 3.685, 20.038], [3.421, 7.461, 21.422], [7.786, 0.702, 13.698], [2.897, 4.779, 16.008], [5.171, 8.611, 21.849], [6.988, 6.02, 17.438], [5.167, 0.92, 21.783], [2.964, 5.341, 14.064], [6.929, 0.954, 19.84], [1.672, 4.798, 20.319], [6.844, 10.224, 16.079], [1.302, 2.156, 17.634], [7.819, 4.948, 15.684], [7.074, 1.034, 17.741], [5.188, 10.712, 18.199], [8.666, 4.796, 20.32], [6.907, 6.207, 19.84], [0.079, 6.784, 17.756], [3.283, 0.683, 17.564], [10.29, 3.622, 15.929], [5.164, 4.801, 20.323], [1.674, 3.363, 21.847], [8.52, 7.364, 17.786], [1.671, 8.613, 21.848], [5.966, 9.188, 14.001], [1.747, 10.07, 18.293], [5.346, 1.273, 14.496], [6.926, 8.931, 20.037], [5.258, 4.88, 18.182], [5.166, 6.169, 21.801], [8.594, 10.067, 18.152], [3.409, 0.952, 19.835], [8.814, 4.892, 18.209], [5.172, 10.042, 20.319], [5.164, 3.361, 21.847], [3.726, 9.582, 16.31], [3.422, 8.928, 20.03], [3.696, 2.203, 16.25], [3.416, 2.212, 21.416], [3.448, 5.816, 17.616], [3.418, 3.675, 20.022], [5.19, 3.926, 14.694], [6.92, 7.46, 21.424], [-0.076, 8.931, 20.027], [-0.074, 6.208, 19.835], [6.914, 3.681, 20.028], [0.029, 0.444, 17.49], [-0.076, 7.465, 21.418], [1.673, 10.049, 20.321], [3.425, 6.204, 19.838], [8.51, 8.87, 16.347], [6.31, 2.448, 16.631], [6.792, 6.139, 12.838], [6.917, 2.215, 21.418], [8.676, 8.611, 21.85], [10.166, 6.162, 15.919], [5.058, 7.112, 17.281], [1.569, 0.318, 15.95], [3.586, 7.273, 14.813], [6.847, 4.561, 13.914], [1.867, 2.967, 15.743], [1.396, 6.381, 13.548], [7.474, 7.772, 13.777], [1.556, 3.734, 13.855], [10.233, 1.232, 11.041]]}, "run_times": ["melt and quench of 2 cells with the learned potential PET-MAD, 64 runs (152 atoms): 2,771 to 5,399 s each on 4 vCPUs (AMD EPYC, Intel Xeon).", "r²SCAN relaxation, 128 runs (152 atoms): 72 to 537 s each on 16 vCPUs (AMD EPYC, Intel Xeon).", "HSE06 single point, 4 runs (152 atoms): 340 to 747 s each on 16 vCPUs (AMD EPYC, Intel Xeon)."]}